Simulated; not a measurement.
{"formula": "Sn2O3", "space_group": "R-3", "property": "point defect", "of": {"defect": "S on O's site"}, "method": {"name": "r²SCAN+rVV10 supercell at one k-point, searched from several starting structures in PBEsol, relaxed in VASP, given its energies by single points in our DFT code, corrected for its size, and set against HSE06's band edges", "program": "VASP 6.6.1 for the supercells' structures, with our DFT code for their energies, our DFT code for the band edges and the permittivity, and pydefect 0.10.1 for the correction", "known_error": "This sort of defect wasn't checked systematically, but donors' levels deeper than 0.1 eV were 0.4 eV from measured ones on average, and anion vacancies' 0.6 eV, and localised holes were up to 0.8 eV too deep; formation energies were 0.5 eV off for Schottky and Frenkel pairs, nearly all in halides, and a like calculation of neutral oxygen vacancies was 0.8 eV off. All those tests but the oxygen vacancies' had VASP's energies for the supercells, and not our DFT code's. The cells weren't relaxed again in our DFT code, which would usually change the energies only slightly. A capture's relaxation and emission peak are more sensitive to that."}, "notes": ["Charges from +2 to −4 were calculated, in a supercell of 60 atoms whose images lie 10.6 Å apart. There, at one mean-value k-point, away from Γ, VASP relaxed 25 defect structures with PBEsol, and then, with r²SCAN+rVV10, the best at each charge that the defect held. A relaxation stops, often at its first step in the second functional, once it is predicted to gain under 4 meV more in the first or 8 meV in the second, and that gain is counted. One that runs out of steps may have up to 50 meV left. The size correction (after Kumagai and Oba) uses a static permittivity of 7.6 to 10.1 by axis.", "The remaining notes are on the crystal's structure and ground state.", "The gap in r²SCAN+rVV10 is typically 20 to 30% too narrow, by our tests."], "caution": "Some of these results are doubtful; see the notes after them.", "structure": {"cell": {"a": 5.314, "c": 20.602}, "sites": [["Sn", "6c", 0, 0, 0.1072], ["Sn", "6c", 0, 0, 0.3331], ["O", "18f", 0.0009, 0.3472, 0.0541]], "relaxed_in": "r²SCAN+rVV10", "starting_structure": "a calculated one from the Open Quantum Materials Database"}, "values": {"host_band_gap_eV": 3.21, "stable_charges": [1, 0, -2], "transition_levels": [{"charges": "+1/0", "above_valence_band_eV": 0.26, "below_conduction_band_eV": 2.96}, {"charges": "0/-2", "above_valence_band_eV": 2.63, "below_conduction_band_eV": 0.58}], "formation_energy_with_fermi_level_at_valence_band_top_eV": {"+1": 0.26, "0": 0.52, "-1": 3.62, "-2": 5.79, "-3": 9.17, "-4": 12.6}, "formation_energy_with_fermi_level_in_mid_gap_eV": 0.52, "growth_for_these_energies": {"favours_the_defect": "most", "chemical_potentials_from_elements_at_0_K_eV": {"S": -1.04, "O": -2.93}, "in_equilibrium_with": ["the phases into which the crystal would decompose, in its place", "elemental Sn", "solid SnO₂ from the Materials Project", "solid SnS from the Materials Project"]}, "unpaired_electrons": {"+1": 1, "0": 0, "-2": 0}, "capture_of_a_carrier": {"charge_before": -2, "captures": "hole", "zero_phonon_line_eV": 2.17, "relaxation_energy_eV": 1.04, "mean_phonon_energy_meV": 28, "huang_rhys_factor": 37.5, "classical_barrier_to_nonradiative_capture_eV": 0.31, "emission_peak_if_radiative_eV": 1.13, "emission_width_at_300_K_eV": 0.57}}, "ground_state": {"method": "r²SCAN+rVV10", "program": "our DFT code", "energy_above_hull_meV_per_atom": 85, "magnetic_order": "none"}, "notes_on_the_results": {"notes": ["Aligned by the mean electrostatic potential, HSE06's valence-band top lies 0.26 eV below r²SCAN+rVV10's, and its conduction-band bottom 0.31 eV above r²SCAN+rVV10's, whose gap is 2.64 eV with the supercell's settings. These values leave out spin–orbit coupling, which hardly changes the ground state's gap. Unless it is said below, a deep level stays put while those edges move, so its depth changes by that edge's shift.", "The formation energies and levels are from single points in our DFT code with r²SCAN+rVV10, at the same k-point, on the structures that VASP relaxed: the perfect cell's and the defect's at charges of 0, −1, −2, −3 and −4, and also as the trapped hole distorts it. The elements' energies are our DFT code's too, as the chemical potentials are. The structures, the spins, the orbitals that decide which states count and the relaxation that follows a capture are VASP's. So are r²SCAN's own gap and band edges above.", "At the level (+1/0) the hole is localised on and around one Sn (one with 2 O and 1 S neighbours), though it is at the point of spreading. Its energy is taken from the orbital that it empties, in the distorted cell with that orbital filled, since r²SCAN would spread it out, and moves with the valence-band top from r²SCAN to HSE06. In our tests holes that spread this far over their neighbours came out 0.2 to 0.3 eV too deep in a cell of the usual size. The level (0/−2) takes more than one electron at once (negative U), and there the charge −1 lies 0.46 eV higher.", "At a charge of 0, it has 3 Sn at 2.49 to 2.63 Å, where O had 3 Sn at 2.06 to 2.14 Å, and lies 0.8 Å off the site. At a charge of −2, it has 2 Sn at 2.44 to 2.69 Å, where O had 3 Sn at 2.06 to 2.14 Å (of which 2 Sn are now 3.22 to 3.55 Å away), and lies 1.8 Å off the site. At a charge of +1 the defect has the localised hole. 29% of its orbital is on one Sn, with 20% on another Sn and 9% on one S nearby. The first Sn's 2 bonds to O, of 2.11 to 2.14 Å, shorten by between 0.08 and 0.11 Å, and its bond to S, of 2.63 Å, shortens by 0.10 Å. The Sn moves 0.21 Å relative to those neighbours.", "These energies put the crystal 85 meV per atom above its competing phases of other formulas, so it is taken as level with them, which narrows the chemical potentials' range or fixes them.", "At a charge of −2 the defect can capture a hole from the valence-band top, which frees 2.17 eV. The atoms then move, by 6.6 amu^½ Å in mass-weighted distance, and give 1.04 eV to phonons, so the emission peaks at 1.13 eV. Of that relaxation, 0.21 eV is the correction for the cell's size, mostly for the ions' polarisation beyond it. The motion and its forces are only those within the cell. By the forces that set off that motion, the phonons' mean energy is 28 meV, and so the Huang–Rhys factor is 37. That makes the band 0.40 eV wide at half its height in the cold, and 0.57 eV at 300 K. The two states' parabolas cross 0.31 eV up, which is the classical barrier to capture without light. Any error in HSE06's gap passes into these energies. This capture is at the level (−1/−2), 2.17 eV above the valence-band top and 1.04 eV below the conduction-band bottom. That isn't among the levels above, since the state at a charge of −1 misses being stable by 0.46 eV where it comes nearest. In that state, with one unpaired electron and 54% of the atoms' spin on one Sn, one S and one O, it has 3 Sn at 2.51 to 2.78 Å, where O had 3 Sn at 2.06 to 2.14 Å, and lies 1.0 Å off the site. Stiff modes rule the phonons' mean energy, so the Huang–Rhys factor is a lower bound. In our tests in GaN, this method's emission peaks were 0.15 to 0.9 eV too low.", "O₂ is taken as no richer than at 1000 K and 1 bar, and all else is at 0 K. With the Fermi level less than 0.32 eV below the conduction-band bottom its energy is below zero, so it would form until it had pushed the Fermi level back. No growth is in equilibrium with so unstable a crystal. Its own atoms' chemical potentials are on average 0.08 eV higher than those that are used, and one element's may be many times that, which would shift the formation energies, but not the levels. The supercell's shape and volume were held, and the strain around this S reaches its images, so the formation energies may be too high or too low.", "The size correction reaches 2.3 eV, so the energy at a charge of −4 is less sure. At a charge of +1 the hole is no deeper than so loose a carrier can come out too deep, so it may not be localised at all. An electron that might trap itself beside it wasn't sought. Only the nearest neighbours are listed, so longer bonds may be left out. HSE06 often makes so wide a gap too narrow, by a few tenths of an eV or, in the widest, by over 2 eV, so levels may lie further from one edge or both than is given, and one just inside the true gap may be missed. The edges' error also passes into the formation energies of charged states, and of those with a shallow or localised carrier.", "The remaining notes are on the crystal's structure and ground state.", "Only estimates put some other structures of this formula higher, so one may still be lower. They rest partly on a stored DFT result in our DFT code's r²SCAN, shifted by a fit to the scale of our DFT code's r²SCAN+rVV10, and partly on a structure that a learned potential relaxed, and DFT didn't."]}, "run_times": {"this_property": ["Our DFT code, r²SCAN single point, 2 runs (10 atoms): 5 s (81 k-points) and 8 s (245 k-points) on 4 vCPUs (Intel Xeon).", "Our DFT code, r²SCAN single point with band energies, 4 runs (10 atoms): from 4 s (128 k-points, bands at 4 k-points) to 9 s (81 k-points, bands at 69 k-points) on 4 vCPUs, summing to 27 s.", "Our DFT code, HSE06 single point with band energies (10 atoms, 81 k-points, bands at 3 k-points): 69 s on 16 vCPUs (AMD EPYC).", "Our DFT code, r²SCAN DFPT Γ-point phonons, permittivity and Born charges with their ground state (10 atoms, 81 k-points, further k-points of its own for the field's response): 35 s on 4 vCPUs (Intel Xeon 6975P-C).", "pydefect, finite-size charge corrections, 41 runs: 2 to 4 s each on 4 vCPUs, summing to 98 s.", "Our DFT code, r²SCAN+rVV10 single point, 7 runs (60 atoms, 1 k-point): from 18 s to 41 s (spin-polarised, charged cell) on 4 vCPUs (Intel Xeon), summing to 2.9 min.", "Our DFT code, r²SCAN+rVV10 single point with band energies, 2 runs (10 atoms, 128 k-points): 9 s (bands at 4 k-points) and 9 s (bands at 16 k-points) on 4 vCPUs (Intel Xeon).", "Its runs, timed or not, include those on the perfect crystal, and any on an element, but not those behind its hull of competing phases."]}}